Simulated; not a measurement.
{"formula": "Na2AuSb", "space_group": "Cmcm", "property": "point defect", "of": {"defect": "Te on Sb's site"}, "method": {"name": "HSE06 supercell at one k-point, with the atoms held where r²SCAN+rVV10 left them after a search in PBEsol, and corrected for its size", "program": "VASP 6.6.1, with our DFT code for the band gap and the permittivities, and pydefect 0.10.1 for the correction"}, "notes": ["Charges from +1 to −1 were calculated, in a supercell of 48 atoms whose images lie 10.9 Å apart. There, at one mean-value k-point, away from Γ, VASP relaxed twelve defect structures with PBEsol, and then, with r²SCAN+rVV10, the best at each charge that the defect held. A relaxation stops, often at its first step in the second functional, once it is predicted to gain under 4 meV more in the first or 8 meV in the second, and that gain is counted. One that runs out of steps may have up to 50 meV left. The size correction (after Kumagai and Oba) uses a static permittivity of 11 to 29 by axis.", "Only the nearest neighbours are listed, so longer bonds may be left out.", "A shallow level's depth isn't the hybrid's own, since the model takes its mass and permittivity from the study in r²SCAN.", "The remaining notes are on the crystal's structure and ground state.", "Without spin–orbit coupling, a narrow gap in r²SCAN+rVV10 of a compound of Sb, Te, Hg or Tl can be too wide as well as too narrow.", "With spin–orbit coupling a gap in r²SCAN+rVV10 is usually too narrow, so it needn't be nearer the real one than the gap without."], "caution": "Some of these results are doubtful; see the notes after them.", "structure": {"cell": {"a": 9.181, "b": 7.519, "c": 5.82}, "sites": [["Na", "8g", 0.1784, 0.3365, 0.25], ["Au", "4a", 0, 0, 0], ["Sb", "4c", 0, 0.7019, 0.25]], "relaxed_in": "r²SCAN+rVV10", "starting_structure": "a measured one from the Crystallography Open Database"}, "values": {"host_band_gap_eV": 0.67, "stable_charges": [1, 0], "further_charges_may_be_stable": true, "transition_levels": [{"charges": "+1/0", "above_valence_band_eV": 0.67, "below_conduction_band_eV": 0.0, "kind": "shallow donor"}]}, "ground_state": {"method": "r²SCAN+rVV10", "program": "our DFT code", "energy_above_hull_meV_per_atom": 0, "magnetic_order": "none"}, "notes_on_the_results": {"notes": ["VASP then ran HSE06 on two of the defect's structures and on the perfect cell, with the atoms held. Those are the states that were stable in r²SCAN or might become so, and the hybrid hasn't tested any other charge. The valence-band top is the perfect cell's highest level, moved by r²SCAN's step from its k-point to the true top, and the gap of 0.7 eV is HSE06's by our DFT code. These values leave out spin–orbit coupling, which narrows the ground state's gap by 0.15 eV.", "As the Fermi level rises through the gap, the defect's charge goes from +1 to 0. (+1/0) is shallow: no deeper state of its electron was found, and a hydrogen-like model with a calculated band mass of 0.25 free-electron masses binds it by under 0.01 eV. No negative state was found to be stable in the gap.", "Counting from the valence-band top, the study from r²SCAN+rVV10's energies, in the same gap, has (+1/0) shallow, under 0.01 eV from the conduction-band bottom by a hydrogen-like model.", "At a charge of +1, it has 2 Au at 2.71 Å and 8 Na at 3.15 to 3.44 Å, where Sb had 2 Au at 2.67 Å and 8 Na at 3.12 to 3.35 Å.", "In HSE06 some of the charge is in a band at a charge of 0, so that state is left out.", "At a charge of −1 the extra electrons spread widely from each of the search's usual starting structures that settled in PBEsol, whose conduction band lies too low. So four distorted starting structures were relaxed again at a k-point where that band lies 0.23 eV higher. None gave a settled structure with those electrons localised in the gap. A DX centre isn't ruled out.", "These further numbers aren't settled. A state at a charge of 0 isn't counted, since some of the charge is in a band. If it is counted, then by HSE06's own states, at +1 and 0, (+1/0) lies 0.74 eV inside the conduction band. The energy of so spread an electron depends on the cell. At its one k-point, the perfect crystal's lowest empty level lies 1.03 eV above the conduction-band bottom, and the electron gains up to 0.11 eV by exchange with itself."], "on_the_method": {"known_error": "Twenty donors' levels were 0.13 eV from measured ones on average, but the eight deeper than 0.1 eV were 0.3 off and the worst 1.2."}}, "run_times": {"this_property": ["Our DFT code, r²SCAN single point, 2 runs (8 atoms): 9 s (48 k-points) and 17 s (192 k-points) on 4 vCPUs (Intel Xeon).", "Our DFT code, r²SCAN single point with band energies, 2 runs (8 atoms, 120 k-points): 19 s (bands at 64 k-points) and 23 s (bands at 118 k-points) on 4 vCPUs (AMD EPYC).", "Our DFT code, HSE06 single point with band energies (8 atoms, 105 k-points, bands at 7 k-points): 1.9 min on 16 vCPUs (AMD EPYC).", "Our DFT code, r²SCAN single point with band energies (8 atoms, 108 k-points, bands at 4 k-points): 11 s on 4 vCPUs (AMD EPYC).", "Our DFT code, r²SCAN DFPT Γ-point phonons, permittivity and Born charges with their ground state (8 atoms, 192 k-points, 1,200-point k-mesh for the density and further k-points of its own for the field's response): 1.8 min on 16 vCPUs (AMD EPYC).", "pydefect, finite-size charge corrections, 12 runs: 2 to 4 s each on 4 vCPUs (Intel Xeon), summing to 30 s.", "Its runs, timed or not, include those on the perfect crystal, and the semilocal search for the defect's structures."]}}